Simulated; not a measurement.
{"material": "KNbO₃/Ba₀.₅Pb₀.₅SnO₃ on PrScO₃(001)", "family": "junctions of perovskite oxides", "design": {"substrate": "PrScO3", "face": "001", "first": "KNbO3", "second": "Ba0.5Pb0.5SnO3"}, "junction": "KNbO₃/Ba₀.₅Pb₀.₅SnO₃ on PrScO₃(001)", "structure": "perovskite", "substrate": "PrScO₃", "face": "(001)", "method": {"program": "dft", "version": "0.2.0 for most permittivities and relaxations of superlattices", "settings": "PAW at 520 eV. Each layer is relaxed in r²SCAN as a strained bulk crystal. Its band edges are those of a dielectric-dependent hybrid, which is PBE0 with its share of exact exchange set once to the inverse of the layer's electronic permittivity in r²SCAN. r²SCAN adds the shifts from a finer k-mesh and from spin–orbit coupling. The potentials at the atoms of an r²SCAN superlattice line up the two layers, whose middles are held while the interfaces relax, and the barriers are the mean of its two interfaces'."}, "check_against_measurements": {"summary": "The barrier for holes was compared with five measured junctions (Schafranek et al., 2011; Treske et al., 2015; Baniecki et al., 2017; Kim et al., 2019; Hoffmann et al., 2026), which are too few for a verdict. Two of the five are photoemission values that their authors think 0.3 and 0.4 eV too small, and two more junctions were left out since laboratories disagree. Its mean error was 0.58 eV in a value, more than the measured values' mean size of 0.34 eV, and 0.43 eV in a change between two junctions, which beats predicting no change (0.73 eV) only through one of the five. Two barriers calculated as 1.1 eV were measured as 0.16 and 0.30 eV, and one calculated as −0.54 eV as 0.15 eV. HSE06, which hadn't been chosen beforehand, did better on the same five, with 0.37 eV in a value and 0.16 eV in a change. The barrier for electrons did worse than predicting no change, with a mean error of 1.2 eV on six junctions, whose values were derived from valence offsets and gaps, or from tunnelling fits that their authors call underestimates (Kim et al., 2017 and 2019; Cho et al., 2021). Alloys and the gaps are unchecked.", "properties": {"barrier for holes": {"bar": "missed, with too few cases, an error in a change of 0.43 eV, against a bar of 0.35 and 0.73 for predicting no change, and an error in a value of 0.58 eV, against a bar of 0.17", "least_change_taken_as_resolved": "0.75 eV"}}, "failed": {"barrier for electrons": "an error in a change of 0.83 eV, against a bar of 0.13 and 0.27 for predicting no change"}}, "warnings": "An alloy is one small ordered cell, the interfaces are undoped, and the atoms don't vibrate. Whether a layer could be grown, or would relax its strain, separate or take another structure, is untested. Each bulk layer keeps a centre of inversion, so a ferroelectric is calculated unpolarised. The superlattice's free planes can polarise. In five junctions with a titanate, barring their moves in the plane changed the r²SCAN line-up by up to 0.05 eV. Relaxed in the DFT code's r²SCAN, eleven alloys' lattice constants lay from 0.1% below to 0.8% above the interpolated ones, so an alloy's strains can be out by that much. Two B cations in equal amounts are in rock-salt order, whose gap may be far from a random alloy's. The layers share an AO plane at one interface and a BO₂ plane at the other, and the barriers are the mean of the two. Those planes leave no charge even where the cations' valences differ, so any electron gas is left out.", "definitions": "The barrier for electrons is the second layer's conduction edge less the first's, and that for holes is the first's valence edge less the second's. Of the four methods, the last is the result, and the only one that the check against measurements speaks of. The substrate only sets the lattice in the plane. Strain is positive under tension, against a lattice that in an alloy is interpolated linearly between calculated ones.", "barriers_from_the_first_layer_into_the_second_eV": {"r²SCAN": {"electrons": 0.22, "holes": 0.034}, "HSE06": {"electrons": 0.159, "holes": -0.111}, "dielectric-dependent hybrid": {"electrons": 0.189, "holes": 0.09}, "that hybrid with spin–orbit coupling": {"electrons": 0.215, "holes": 0.088}}, "calculated_alignment": "between straddling and staggered, as one barrier is under 0.1 eV", "layers": [{"material": "KNbO₃", "is_an_ordered_model_of_an_alloy": false, "strains_along_the_cell_vectors_in_the_plane_percent": [0.99, 0.99], "principal_strains_in_the_plane_percent": [0.99, 0.99], "strain_along_the_growth_percent": -0.37, "mean_bonds_A": {"Nb–O": 2.009}, "mean_B_O_B_angles_degrees": {"in the plane": 180.0, "across the plane": 180.0}, "electronic_permittivity_r2scan": 5.79, "share_of_exact_exchange": 0.173, "orbitals_of_the_edges_r2scan": {"valence": {"O 2p": 1.0}, "conduction": {"Nb 4d": 1.0}}, "gap_eV": {"r²SCAN": 1.885, "HSE06": 2.759, "dielectric-dependent hybrid": 2.859, "that hybrid with spin–orbit coupling": 2.821}, "structure_before_relaxing_A": {"symbols": ["O", "O", "O", "O", "O", "O", "O", "O", "O", "O", "O", "O", "Nb", "Nb", "Nb", "Nb", "K", "K", "K", "K"], "cell": [[5.708, 0.0, 0.0], [0.0, 5.708, 0.0], [0.0, 0.0, 7.944863]], "positions": [[1.2843, 1.5697, -0.19865], [4.1383, 1.2843, 0.19865], [1.5697, 4.4237, -0.19865], [4.4237, 4.1383, 0.19865], [0.285359, 0.0, 1.986216], [2.568641, 2.854, 1.986216], [1.2843, 1.5697, 4.171081], [4.1383, 1.2843, 3.773782], [1.5697, 4.4237, 4.171081], [4.4237, 4.1383, 3.773782], [-0.285359, 0.0, 5.958647], [3.139359, 2.854, 5.958647], [0.0, 0.0, 0.0], [2.854, 2.854, 0.0], [0.0, 0.0, 3.972431], [2.854, 2.854, 3.972431], [2.854, 0.0, 1.986216], [0.0, 2.854, 1.986216], [2.854, 0.0, 5.958647], [0.0, 2.854, 5.958647]]}, "structure_after_relaxing_A": {"symbols": ["O", "O", "O", "O", "O", "O", "O", "O", "O", "O", "O", "O", "Nb", "Nb", "Nb", "Nb", "K", "K", "K", "K"], "cell": [[5.708, 0.0, 0.0], [0.0, 5.708, 0.0], [0.0, 0.0, 7.962785]], "positions": [[1.42703, 1.426978, 7.962469], [4.28103, 1.427022, 0.000316], [1.42697, 4.280978, 7.962469], [4.28097, 4.281022, 0.000316], [0.000495, -8.2e-05, 1.990696], [2.853505, 2.853918, 1.990696], [1.42703, 1.426978, 3.981708], [4.28103, 1.427022, 3.981076], [1.42697, 4.280978, 3.981708], [4.28097, 4.281022, 3.981076], [5.707505, 8.2e-05, 5.972088], [2.854495, 2.854082, 5.972088], [-0.0, 0.0, 0.0], [2.854, 2.854, 0.0], [-0.0, -0.0, 3.981392], [2.854, 2.854, 3.981392], [2.854011, -2.2e-05, 1.990696], [-1.1e-05, 2.853978, 1.990696], [2.853989, 2.2e-05, 5.972088], [1.1e-05, 2.854022, 5.972088]]}}, {"material": "Ba₀.₅Pb₀.₅SnO₃", "is_an_ordered_model_of_an_alloy": true, "strains_along_the_cell_vectors_in_the_plane_percent": [-1.6, -1.6], "principal_strains_in_the_plane_percent": [-1.6, -1.6], "strain_along_the_growth_percent": 1.88, "mean_bonds_A": {"Sn–O": 2.057}, "mean_B_O_B_angles_degrees": {"in the plane": 164.0, "across the plane": 173.1}, "electronic_permittivity_r2scan": 4.89, "share_of_exact_exchange": 0.205, "orbitals_of_the_edges_r2scan": {"valence": {"O 2s": 0.005, "O 2p": 0.731, "Sn 5p": 0.013, "Pb 6s": 0.246}, "conduction": {"O 2s": 0.177, "O 2p": 0.171, "Sn 5s": 0.61, "Ba 6s": 0.013, "Pb 6s": 0.025}}, "gap_eV": {"r²SCAN": 2.139, "HSE06": 2.807, "dielectric-dependent hybrid": 3.139, "that hybrid with spin–orbit coupling": 3.124}, "structure_before_relaxing_A": {"symbols": ["O", "O", "O", "O", "O", "O", "O", "O", "O", "O", "O", "O", "Sn", "Sn", "Sn", "Sn", "Ba", "Pb", "Ba", "Pb"], "cell": [[5.708, 0.0, 0.0], [0.0, 5.708, 0.0], [0.0, 0.0, 8.282931]], "positions": [[1.2843, 1.5697, -0.207095], [4.1383, 1.2843, 0.207095], [1.5697, 4.4237, -0.207095], [4.4237, 4.1383, 0.207095], [0.28537, 0.0, 2.070733], [2.56863, 2.854, 2.070733], [1.5697, 1.2843, 4.34856], [4.4237, 1.5697, 3.934371], [1.2843, 4.1383, 4.34856], [4.1383, 4.4237, 3.934371], [-0.28537, 0.0, 6.212198], [3.13937, 2.854, 6.212198], [0.0, 0.0, 0.0], [2.854, 2.854, 0.0], [0.0, 0.0, 4.141466], [2.854, 2.854, 4.141466], [2.854, 0.0, 2.070733], [0.0, 2.854, 2.070733], [2.854, 0.0, 6.212198], [0.0, 2.854, 6.212198]]}, "structure_after_relaxing_A": {"symbols": ["O", "O", "O", "O", "O", "O", "O", "O", "O", "O", "O", "O", "Sn", "Sn", "Sn", "Sn", "Ba", "Pb", "Ba", "Pb"], "cell": [[5.708, 0.0, 0.0], [0.0, 5.708, 0.0], [0.0, -0.02845, 8.357076]], "positions": [[1.22195, 1.605181, 8.301421], [4.089449, 1.237545, 0.04166], [1.618551, 4.442006, 8.315416], [4.48605, 4.074369, 0.055656], [0.068821, -0.007112, 2.089269], [2.671078, 2.846888, 2.089269], [1.618551, 1.22332, 4.220198], [4.48605, 1.619406, 4.122883], [1.22195, 4.060145, 4.234194], [4.089449, 4.45623, 4.136878], [5.639179, -0.021337, 6.267807], [3.036922, 2.832663, 6.267807], [0.0, 0.0, -0.0], [2.854, 2.854, -0.0], [0.0, -0.014225, 4.178538], [2.854, 2.839775, 4.178538], [2.868366, -0.007112, 2.089269], [0.112335, 2.846888, 2.089269], [2.839634, -0.021337, 6.267807], [-0.112335, 2.832663, 6.267807]]}}], "superlattice": {"thicknesses_A": {"Ba₀.₅Pb₀.₅SnO₃": 23.0, "KNbO₃": 25.9}, "atoms_held": [1, 3, 6, 8, 11, 14, 17, 20, 23, 26, 29, 31, 34, 36, 39, 42, 45, 48, 51, 53, 56, 59, 63, 66, 70, 73, 76, 79, 82, 85, 89, 92, 95, 98, 102, 105, 108, 111, 115, 118], "structure_before_relaxing_A": {"symbols": ["O", "O", "O", "O", "O", "O", "O", "O", "O", "O", "O", "O", "O", "O", "O", "O", "O", "O", "O", "O", "O", "O", "O", "O", "O", "O", "O", "O", "O", "O", "O", "O", "O", "Sn", "Sn", "Sn", "Sn", "Sn", "Sn", "Sn", "Sn", "Sn", "Sn", "Sn", "Ba", "Ba", "Ba", "Pb", "Pb", "Pb", "Ba", "Ba", "Pb", "Pb", "Pb", "O", "O", "O", "O", "O", "O", "O", "O", "O", "O", "O", "O", "O", "O", "O", "O", "O", "O", "O", "O", "O", "O", "O", "O", "O", "O", "O", "O", "O", "O", "O", "O", "O", "O", "O", "O", "O", "O", "O", "Nb", "Nb", "Nb", "Nb", "Nb", "Nb", "Nb", "Nb", "Nb", "Nb", "Nb", "Nb", "Nb", "K", "K", "K", "K", "K", "K", "K", "K", "K", "K", "K", "K", "K"], "cell": [[5.708, 0.0, 0.0], [0.0, 5.708, 0.0], [0.0, -0.078238, 48.86101]], "positions": [[1.22195, 1.555393, 48.805355], [1.22195, 1.605181, 8.301421], [1.22195, 1.576731, 16.658497], [4.089449, 1.209095, 8.398736], [4.089449, 1.180645, 16.755812], [1.618551, 4.392218, 48.81935], [1.618551, 4.442006, 8.315416], [1.618551, 4.413556, 16.672492], [4.48605, 4.045919, 8.412732], [4.48605, 4.017469, 16.769808], [0.068821, 5.700888, 2.089269], [0.068821, 5.672438, 10.446345], [0.068821, 5.643988, 18.803421], [2.671078, 2.846888, 2.089269], [2.671078, 2.818438, 10.446345], [2.671078, 2.789988, 18.803421], [1.618551, 1.22332, 4.220198], [1.618551, 1.19487, 12.577274], [1.618551, 1.16642, 20.93435], [4.48605, 1.619406, 4.122883], [4.48605, 1.590956, 12.479959], [4.48605, 1.562506, 20.837035], [1.22195, 4.060145, 4.234194], [1.22195, 4.031695, 12.59127], [1.22195, 4.003245, 20.948346], [4.089449, 4.45623, 4.136878], [4.089449, 4.42778, 12.493954], [4.089449, 4.39933, 20.85103], [5.639179, 5.686663, 6.267807], [5.639179, 5.658213, 14.624883], [3.036922, 2.832663, 6.267807], [3.036922, 2.804213, 14.624883], [3.036922, 2.775763, 22.981959], [0.0, -0.0, -0.0], [0.0, 5.67955, 8.357076], [0.0, 5.6511, 16.714152], [2.854, 2.82555, 8.357076], [2.854, 2.7971, 16.714152], [0.0, 5.693775, 4.178538], [0.0, 5.665325, 12.535614], [0.0, 5.636875, 20.89269], [2.854, 2.839775, 4.178538], [2.854, 2.811325, 12.535614], [2.854, 2.782875, 20.89269], [2.868366, 5.700888, 2.089269], [2.868366, 5.672438, 10.446345], [2.868366, 5.643988, 18.803421], [0.112335, 2.846888, 2.089269], [0.112335, 2.818438, 10.446345], [0.112335, 2.789988, 18.803421], [2.839634, 5.686663, 6.267807], [2.839634, 5.658213, 14.624883], [5.595665, 2.832663, 6.267807], [5.595665, 2.804213, 14.624883], [5.595665, 2.775763, 22.981959], [1.42703, 1.348741, 24.97234], [1.42703, 1.34874, 32.935125], [1.42703, 1.34874, 40.89791], [4.28103, 1.348785, 24.972972], [4.28103, 1.348784, 32.935757], [4.28103, 1.348785, 40.898542], [4.28103, 1.427022, 0.000316], [1.42697, 4.20274, 24.97234], [1.42697, 4.20274, 32.935125], [1.42697, 4.20274, 40.89791], [4.28097, 4.202784, 24.972972], [4.28097, 4.202784, 32.935757], [4.28097, 4.202784, 40.898542], [4.28097, 4.281022, 0.000316], [0.000495, 5.629681, 26.963352], [0.000495, 5.62968, 34.926137], [0.000495, 5.629681, 42.888922], [2.853505, 2.775681, 26.963352], [2.853505, 2.77568, 34.926137], [2.853505, 2.775681, 42.888922], [1.42703, 1.34874, 28.954364], [1.42703, 1.34874, 36.917149], [1.42703, 1.348741, 44.879934], [4.28103, 1.348785, 28.953732], [4.28103, 1.348784, 36.916517], [4.28103, 1.348784, 44.879302], [1.42697, 4.20274, 28.954364], [1.42697, 4.20274, 36.917149], [1.42697, 4.20274, 44.879934], [4.28097, 4.202784, 28.953732], [4.28097, 4.202784, 36.916517], [4.28097, 4.202784, 44.879302], [5.707505, 5.629845, 22.981959], [5.707505, 5.629845, 30.944744], [5.707505, 5.629845, 38.907529], [5.707505, 5.629845, 46.870314], [2.854495, 2.775844, 30.944744], [2.854495, 2.775844, 38.907529], [2.854495, 2.775844, 46.870314], [0.0, 5.629763, 24.972656], [0.0, 5.629763, 32.935441], [0.0, 5.629763, 40.898226], [2.854, 2.775762, 24.972656], [2.854, 2.775762, 32.935441], [2.854, 2.775762, 40.898226], [2.854, 2.854, 0.0], [0.0, 5.629763, 28.954048], [0.0, 5.629762, 36.916833], [0.0, 5.629763, 44.879618], [2.854, 2.775762, 28.954048], [2.854, 2.775762, 36.916833], [2.854, 2.775762, 44.879618], [2.854011, 5.629741, 26.963352], [2.854011, 5.62974, 34.926137], [2.854011, 5.629741, 42.888922], [5.707989, 2.77574, 26.963352], [5.707989, 2.77574, 34.926137], [5.707989, 2.77574, 42.888922], [2.853989, 5.629784, 22.981959], [2.853989, 5.629785, 30.944744], [2.853989, 5.629784, 38.907529], [2.853989, 5.629784, 46.870314], [1.1e-05, 2.775784, 30.944744], [1.1e-05, 2.775784, 38.907529], [1.1e-05, 2.775784, 46.870314]]}, "structure_after_relaxing_A": {"symbols": ["O", "O", "O", "O", "O", "O", "O", "O", "O", "O", "O", "O", "O", "O", "O", "O", "O", "O", "O", "O", "O", "O", "O", "O", "O", "O", "O", "O", "O", "O", "O", "O", "O", "Sn", "Sn", "Sn", "Sn", "Sn", "Sn", "Sn", "Sn", "Sn", "Sn", "Sn", "Ba", "Ba", "Ba", "Pb", "Pb", "Pb", "Ba", "Ba", "Pb", "Pb", "Pb", "O", "O", "O", "O", "O", "O", "O", "O", "O", "O", "O", "O", "O", "O", "O", "O", "O", "O", "O", "O", "O", "O", "O", "O", "O", "O", "O", "O", "O", "O", "O", "O", "O", "O", "O", "O", "O", "O", "O", "Nb", "Nb", "Nb", "Nb", "Nb", "Nb", "Nb", "Nb", "Nb", "Nb", "Nb", "Nb", "Nb", "K", "K", "K", "K", "K", "K", "K", "K", "K", "K", "K", "K", "K"], "cell": [[5.708, 0.0, 0.0], [0.0, 5.708, 0.0], [0.0, -0.078238, 48.86101]], "positions": [[1.425158, 1.392334, 48.921587], [1.22195, 1.605181, 8.301421], [1.22625, 1.57056, 16.67405], [4.089449, 1.209095, 8.398736], [4.079033, 1.167808, 16.77333], [1.465194, 4.184791, 48.951727], [1.618551, 4.442006, 8.315416], [1.618299, 4.413125, 16.682586], [4.48605, 4.045919, 8.412732], [4.494295, 4.008629, 16.740097], [0.029259, 5.836899, 2.102294], [0.068821, 5.672438, 10.446345], [0.041603, 5.505883, 18.811815], [2.761289, 2.809279, 2.086926], [2.671078, 2.818438, 10.446345], [2.699558, 2.827379, 18.811871], [1.609386, 1.229603, 4.221816], [1.618551, 1.19487, 12.577274], [1.581414, 1.188538, 20.899723], [4.492483, 1.624962, 4.159517], [4.48605, 1.590956, 12.479959], [4.480411, 1.567716, 20.860373], [1.222871, 4.064684, 4.177449], [1.22195, 4.031695, 12.59127], [1.190406, 3.985179, 20.944129], [4.089129, 4.459508, 4.136314], [4.089449, 4.42778, 12.493954], [4.132465, 4.343544, 20.911595], [5.648455, 5.556004, 6.269348], [5.639179, 5.658213, 14.624883], [3.021246, 2.862793, 6.265991], [3.036922, 2.804213, 14.624883], [2.972666, 2.766002, 22.998455], [-0.004685, -0.01852, 0.018292], [0.0, 5.67955, 8.357076], [-0.001303, 5.6573, 16.71573], [2.854, 2.82555, 8.357076], [2.854855, 2.795076, 16.721085], [-0.003818, 5.6926, 4.1822], [0.0, 5.665325, 12.535614], [-0.003128, 5.643991, 20.906892], [2.854701, 2.841453, 4.171403], [2.854, 2.811325, 12.535614], [2.828272, 2.777938, 20.907292], [2.854682, 5.688824, 2.067773], [2.868366, 5.672438, 10.446345], [2.866943, 5.647557, 18.837793], [0.081946, 2.725344, 2.12058], [0.112335, 2.818438, 10.446345], [0.097087, 2.905896, 18.795962], [2.840191, 5.702982, 6.265636], [2.839634, 5.658213, 14.624883], [5.600587, 2.940889, 6.271189], [5.595665, 2.804213, 14.624883], [5.539005, 2.786363, 22.770498], [1.453809, 1.368622, 24.960586], [1.42703, 1.34874, 32.935125], [1.418989, 1.308422, 40.899518], [4.31673, 1.350931, 24.990518], [4.28103, 1.348784, 32.935757], [4.28733, 1.307986, 40.90085], [4.222981, 1.431241, 0.088025], [1.463496, 4.203263, 24.948325], [1.42697, 4.20274, 32.935125], [1.437282, 4.157761, 40.900111], [4.326974, 4.208173, 24.973467], [4.28097, 4.202784, 32.935757], [4.268179, 4.157369, 40.902278], [4.256175, 4.228968, 0.120929], [0.002726, 5.631056, 26.960102], [0.000495, 5.62968, 34.926137], [-0.001356, 5.62546, 42.886765], [2.843055, 2.785519, 26.954046], [2.853505, 2.77568, 34.926137], [2.848333, 2.764341, 42.89423], [1.390424, 1.341256, 28.953402], [1.42703, 1.34874, 36.917149], [1.437894, 1.38274, 44.88894], [4.24196, 1.364471, 28.94741], [4.28103, 1.348784, 36.916517], [4.261593, 1.382679, 44.881769], [1.390765, 4.216822, 28.95584], [1.42697, 4.20274, 36.917149], [1.415338, 4.226692, 44.880123], [4.243344, 4.194595, 28.950341], [4.28097, 4.202784, 36.916517], [4.279527, 4.225667, 44.872292], [5.68637, 5.663841, 22.995259], [5.688471, 5.631963, 30.944595], [5.707505, 5.629845, 38.907529], [5.688625, 5.630542, 46.836248], [2.837862, 2.777123, 30.942624], [2.854495, 2.775844, 38.907529], [2.85782, 2.792205, 46.900297], [-0.145336, 5.638724, 24.957971], [0.0, 5.629763, 32.935441], [-0.003165, 5.773417, 40.915194], [2.703218, 2.780505, 24.96652], [2.854, 2.775762, 32.935441], [2.850194, 2.915599, 40.887764], [2.853964, 2.843132, -0.02082], [0.152075, 5.631185, 28.947675], [0.0, 5.629762, 36.916833], [-0.004745, 5.471748, 44.909232], [3.003965, 2.778442, 28.953187], [2.854, 2.775762, 36.916833], [2.852344, 2.626826, 44.852948], [2.858714, 5.632985, 26.963366], [2.854011, 5.62974, 34.926137], [2.849869, 5.621329, 42.890751], [5.708245, 2.780779, 26.96191], [5.707989, 2.77574, 34.926137], [5.70513, 2.77258, 42.892667], [2.794645, 5.6234, 22.957194], [2.890056, 5.631354, 30.959077], [2.853989, 5.629784, 38.907529], [2.847353, 5.587748, 46.878069], [0.035885, 2.776956, 30.958522], [1.1e-05, 2.775784, 38.907529], [-0.002074, 2.725641, 46.896246]]}}, "run_times": ["r²SCAN relaxation of a strained layer in the DFT code, 4 runs (20 atoms): 18 to 64 s each on 16 vCPUs (AMD EPYC).", "r²SCAN bands and permittivity of a strained layer in the DFT code, 2 runs (20 atoms): 55 to 75 s each on 16 vCPUs (AMD EPYC).", "r²SCAN, HSE06, dielectric-dependent hybrid and spin–orbit levels of a strained layer in the DFT code, 2 runs (20 atoms): 91 to 185 s each on 16 vCPUs (AMD EPYC, Intel Xeon).", "r²SCAN relaxation of the superlattice (120 atoms): 316 s on 16 vCPUs (AMD EPYC)."]}